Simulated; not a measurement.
{"formula": "La3AuZn2", "space_group": "P4/mmm", "property": "orbital make-up of the electronic states", "method": {"name": "r²SCAN, with Löwdin's projections of the states", "program": "our DFT code", "known_error": "In our tests on 61 crystals, our DFT code and VASP agreed within 0.05 eV on a centre and 1 point on a share nine times in ten, but another choice of orbitals often changes a share by 10 to 60% of itself, and typically moves a centre by 0.1 eV, or by 0.3 for an early metal's d and 0.7 for a metal's p."}, "notes": ["Our DFT code projects the states on free atoms' orbitals, made orthogonal by Löwdin's method, and our own script averages over energy, so counts and shares are approximate.", "A shell's centre is the mean energy of the middle 80% of its filled states, over all its element's atoms, and its marks are the means around their 10% and 90% points. Its count includes its share of the bonds, so a formally empty shell has one too.", "In our tests against measurement (in arXiv:1505.05245 and arXiv:2007.11150), r²SCAN put the d states of Zn and Cd 1.6 to 3.2 eV too high.", "Energies are from the Fermi level, and states are counted down to −12 eV, or −17 for La 5d and Zn 3d. A shell may have gaps between its marks, so its centre is a mean and needn't be a level. Weight in a distant band can pull a mark far out, and the centre too.", "Densities of states are of both spins, and are converged to about 5%, except beside narrow peaks and in dips. Those at the Fermi level are averaged over about 0.1 eV, so beside a steep edge they take in its tail.", "The rest of the states lies in shells that aren't named, such as most elements' outer s, or in no orbital, as between the atoms. Most metals' empty p shells aren't projected on, so their neighbours' counts and shares take in part of that weight.", "The d shell of La is wide enough to take in part of the neighbours' states, so its weight in the filled states and at the Fermi level can be too high.", "The f shell of La is empty in the free atom, so its count is mixed in from other states, and its weight in the filled states and at the Fermi level depends much on the projection.", "These states are calculated without spin–orbit coupling, which would split Au 5d."], "values": {"filled_shells": {"La 5d": {"electrons_per_atom": 2.5, "centre_eV": -1.78, "lower_mark_eV": -4.8, "upper_mark_eV": -0.2}, "La 4f": {"electrons_per_atom": 0.2, "centre_eV": -1.3, "lower_mark_eV": -4.7, "upper_mark_eV": -0.1}, "Au 5d": {"electrons_per_atom": 9.6, "centre_eV": -4.92, "lower_mark_eV": -5.3, "upper_mark_eV": -4.3}, "Zn 3d": {"electrons_per_atom": 9.9, "centre_eV": -7.16, "lower_mark_eV": -7.2, "upper_mark_eV": -7.1}}, "states_at_the_fermi_level_per_eV_per_atom": 0.8, "mean_states_per_eV_per_atom_in_ranges_from_the_fermi_level": {"−1.5 to 0 eV": 0.77, "−0.3 to 0 eV": 0.77, "0 to 0.3 eV": 0.91, "0 to 1.5 eV": 1.16}, "shares_at_the_fermi_level_percent": {"La 5d": 73, "La 4f": 8, "Au 5d": 1, "Zn 3d": 1, "the rest": 17}, "states_at_the_fermi_level_per_eV_per_atom_of_its_element": {"La 5d": 1.17, "La 4f": 0.12, "Au 5d": 0.068, "Zn 3d": 0.018}}, "structure": {"cell": {"a": 3.78, "c": 11.157}, "sites": [["La", "1a", 0, 0, 0], ["La", "2g", 0, 0, 0.3324], ["Au", "1d", 0.5, 0.5, 0.5], ["Zn", "2h", 0.5, 0.5, 0.1605]], "relaxed_in": "r²SCAN", "starting_structure": "a calculated one from the Alexandria database"}, "ground_state": {"method": "r²SCAN", "program": "our DFT code", "energy_above_hull_meV_per_atom": 14, "magnetic_order": "none"}, "notes_on_the_results": {"notes": ["Within 1.5 eV of the Fermi level the density of states, per eV and atom and averaged over about 0.1 eV, is highest (1.92) at +1.25 eV. Within 1.5 eV of the Fermi level it is lowest (0.44) at the lower end of that range."]}, "run_times": {"this_property": ["Our DFT code, r²SCAN single point with density of states (6 atoms, 324 k-points, 1,734-point k-mesh for the density of states): 36 s on 4 vCPUs (AMD EPYC)."]}}